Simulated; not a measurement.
{"formula": "LaNi2AsN", "space_group": "Cmcm", "property": "electric field gradients and quadrupole couplings", "method": {"name": "r²SCAN", "program": "our DFT code", "known_error": "In our tests on 74 crystals, 83 quadrupole couplings of various elements lay typically 10% from the measured ones, and within 25% four times in five, though small ones can be far off."}, "notes": ["The gradients are for atoms at rest. Vzz is the tensor's principal value of largest size. A coupling is the size of eQVzz/h, for the isotope's tabulated quadrupole moment Q (Stone, IAEA, INDC(NDS)-0833, 2021).", "The gradient at Ni is less sure than the known error says. In our repeats of gradients over 0.3 × 10²¹ V/m² that passed our other checks, our DFT code's and VASP's sizes differed by over a quarter at 17 of 48 sites of Ni and 12 of 44 of Ir, against 4% of all others."], "caution": "Some of these results are doubtful; see the notes after them.", "values": {"sites": {"La": {"Vzz_1e21_V_per_m2": 15.7, "asymmetry": 0.67, "isotope": "139La", "quadrupole_coupling_size_MHz": 78.1, "highest_NQR_line_MHz": 15.9}, "Ni": {"Vzz_1e21_V_per_m2": -4.16, "asymmetry": 0.75, "isotope": "61Ni", "quadrupole_coupling_size_MHz": 16.3, "highest_NQR_line_MHz": 8.87}, "As": {"Vzz_1e21_V_per_m2": -2.84, "asymmetry": 0.5, "Vzz_axis": "along b", "isotope": "75As", "quadrupole_coupling_size_MHz": 21.3, "highest_NQR_line_MHz": 11.1}, "N": {"Vzz_1e21_V_per_m2": 4.56, "asymmetry": 0.41, "isotope": "14N", "quadrupole_coupling_size_MHz": 2.26, "highest_NQR_line_MHz": 1.92}}}, "structure": {"cell": {"a": 3.702, "b": 11.373, "c": 6.918}, "sites": [["La", "4c", 0, 0.4616, 0.25], ["Ni", "8f", 0, 0.1689, 0.0533], ["As", "4c", 0, 0.7319, 0.25], ["N", "4a", 0, 0, 0]], "relaxed_in": "r²SCAN", "starting_structure": "a calculated one from the Materials Project"}, "ground_state": {"method": "r²SCAN", "program": "our DFT code", "energy_above_hull_meV_per_atom": 0, "magnetic_order": "none"}, "notes_on_the_results": {"notes": ["By Löwdin's projections, As's p orbital along the axis of Vzz holds 1.26 electrons, and the two across it 1.29 each on average. These counts move charge from anions to cations, so they compare only between sites with like neighbours, and to about 0.03 electron. So small an imbalance says little about the gradient.", "At La, Ni and N, a coarser mesh of k-points may change the gradient by up to a quarter, or by 0.04 × 10²¹ V/m² where it is small."]}, "run_times": {"this_property": ["Our DFT code, r²SCAN single point with electric field gradients, 2 runs (10 atoms): 19 s (1,344 k-points) and 43 s (3,024 k-points) on 16 vCPUs.", "Our DFT code, r²SCAN single point (10 atoms, 600 k-points): 56 s on 4 vCPUs (AMD EPYC).", "Together these used 20 vCPU-minutes."]}}